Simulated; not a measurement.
{"formula": "PtTi4S8", "space_group": "C2/m", "property": "surface energy and work function", "of": {"face": "(3 1 -2)", "terminations": ["Pt, with 2 S at 0.14 Å beneath it as cut", "2 S, with Ti at 0.59 Å, Ti at 0.70 Å, 2 S at 1.30 Å and 2 S at 1.65 Å beneath it as cut"]}, "method": {"name": "r²SCAN on a slab", "program": "dft", "known_error": "In our r²SCAN tests, work functions were 0.2 eV too low on average and up to 0.7 (37 faces of 16 crystals), and five elements' mean surface energies within 21% of measurement; compounds' are untested."}, "notes": ["The surface stress is rough: in our test on one face of a metal, it went from 0.8 to 1.9 N/m with the mesh and the thickness.", "The cut breaks 5.5 Ti–S (2.41 to 2.45 Å), 4.1 Pt–S (2.46 to 2.48 Å) and 1.4 Pt–Ti (3.01 Å) bonds per nm², for the two new faces together.", "The slab's two sides differ, so its energy and stress are their means, and any pair of numbers is in the order of the terminations.", "The slab is bare and stoichiometric. A learned potential (PET-OMat) chose its cut and starting positions, from which r²SCAN relaxed it, with its middle held. A reconstruction may have been missed, and no other thickness was tried.", "The values leave out spin–orbit coupling."], "caution": "Some of these results are doubtful; see the notes after them.", "structure": {"cell": {"a": 11.62, "b": 6.881, "c": 8.194, "beta": 133.85}, "sites": [["Pt", "2a", 0, 0, 0], ["Ti", "4h", 0, 0.2598, 0.5], ["Ti", "4i", 0.2606, 0, 0.0036], ["S", "4i", 0.0308, 0, 0.3284], ["S", "4i", 0.4592, 0, 0.6686], ["S", "8j", 0.212, 0.2477, 0.1713]], "relaxed_in": "r²SCAN", "starting_structure": "a guess, made by putting other elements into another crystal's structure, and relaxing or resizing it with learned potentials", "slab": {"atoms": 52, "thickness_A": 12.9, "surface_cell": {"a": 6.84, "b": 10.84, "gamma": 99.3}}}, "values": {"mean_surface_energy_J_per_m2": 0.38, "work_function_eV": [5.23, 5.31], "mean_tensile_surface_stress_averaged_over_directions_N_per_m": 0.4, "outer_atoms_move_out_from_slab_middle_A": [{"Pt": -0.37}, {"S": -0.09}]}, "ground_state": {"method": "r²SCAN", "program": "dft", "energy_above_hull_meV_per_atom": 37, "magnetic_order": "none"}, "notes_on_the_results": {"notes": ["Relaxing moves Pt atoms by up to 2.0 Å, so the values are of a face that has rearranged, and may no longer end as it was cut.", "The atoms of so soft a crystal can stay where the learned potential left them, with forces under the limit, so the outer atoms' moves are unsure.", "Another cut of this face gives 0.39 J/m²."]}, "run_times": {"this_property": ["The learned potential PET-OMat, first guess at the structure, which DFT may not use (13 atoms): 13 s on 4 vCPUs (AMD EPYC).", "The learned potential PET-OMat, screening and relaxations of candidate slabs, 3 runs (at most 112 atoms): from 65 s (1 face) to 6.1 min (13 faces) on 16 vCPUs, summing to 8.6 min.", "r²SCAN relaxation in a fixed cell, 4 runs (cell with vacuum): from 34 s (26 atoms, 36 k-points, 6 steps) to 8.1 min (104 atoms, 12 k-points, 8 steps) on 16 vCPUs, summing to 13 min.", "r²SCAN single point, 8 runs: from 17 s (26 atoms, 64 k-points, cell with vacuum) to 2.3 min (52 atoms, 40 k-points, cell with vacuum) on 16 vCPUs, summing to 8.6 min.", "Together these used 7.9 vCPU-hours.", "These runs were for 4 cuts of its faces together."]}}